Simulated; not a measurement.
{"formula": "TcO3F", "space_group": "P2_1/c", "property": "Seebeck coefficient against doping and temperature", "of": {"carriers": "holes"}, "method": {"name": "Boltzmann equation at a constant relaxation time, on HSE06's bands with spin–orbit coupling, as our own script fitted them to its levels and r²SCAN's", "program": "The DFT code and BoltzTraP2 26.3.1", "known_error": "In our only tests with gaps over 1 eV in r²SCAN, on three oxides and TiCoSb, whose gaps reach 2.2 eV, it fell short of all 14 measured coefficients, typically by a third. Our checks add no k-points between the lines that a note describes, so a value can occasionally be off by several times what they show, above all where many bands cross near an edge, as in a supercell."}, "notes": ["Each mass is that of one parabolic band with as many holes and the same conductivity or Seebeck coefficient.", "The values without an axis are for grains of all orientations side by side. In so low a symmetry the axes are the conductivity's principal ones, which are found anew at each doping and temperature.", "While one sign of carrier conducts, the coefficient depends on how the relaxation time changes with energy, and not on its length. The second set of values has scattering in proportion to the density of states, which in doped crystals missed measurements by more, nearly always falling short, and sometimes had the wrong sign.", "Doping only moves the Fermi level in the static crystal's bands, which is crude at 10²¹ per cm³. Phonon drag and polarons are left out, and whether the crystal can be so doped or so heated isn't calculated.", "The remaining notes are on the crystal's structure and ground state.", "The gap in r²SCAN+rVV10 is typically 20 to 30% too narrow, by our tests."], "caution": "Some of these results are doubtful; see the notes after them.", "structure": {"cell": {"a": 5.683, "b": 4.994, "c": 9.182, "beta": 93.9}, "sites": [["Tc", "4e", 0.1785, 0.0761, 0.3603], ["O", "4e", 0.0408, 0.215, 0.2049], ["O", "4e", 0.2923, 0.1607, 0.9512], ["O", "4e", 0.4092, 0.5928, 0.8053], ["F", "4e", 0.1579, 0.6388, 0.0455]], "relaxed_in": "r²SCAN+rVV10", "starting_structure": "a measured one from the Crystallography Open Database"}, "values": {"net_doping_per_cm3": [1e+18, 1e+19, 1e+20, 1e+21], "seebeck_coefficient_microvolt_per_K": {"300 K": [754, 556, 359, 174], "600 K": [823, 625, 426, 229], "900 K": [856, 658, 459, 261]}, "seebeck_coefficient_with_scattering_by_density_of_states_microvolt_per_K": {"300 K": [685, 486, 290, 110], "600 K": [780, 582, 384, 193], "900 K": [831, 632, 434, 239]}, "seebeck_coefficient_by_axis_microvolt_per_K": {"best conducting": {"300 K": [737, 539, 342, 155], "600 K": [813, 615, 417, 221], "900 K": [853, 654, 456, 259]}, "second": {"300 K": [808, 610, 411, 211], "600 K": [840, 641, 442, 241], "900 K": [860, 662, 463, 263]}, "third": {"300 K": [716, 518, 322, 145], "600 K": [813, 614, 417, 224], "900 K": [856, 658, 460, 263]}}, "conductivity_over_relaxation_time_1e18_per_ohm_m_s": {"300 K": [0.0056, 0.055, 0.55, 5.0], "600 K": [0.0037, 0.037, 0.37, 3.4], "900 K": [0.0028, 0.028, 0.28, 2.6]}, "conductivity_over_relaxation_time_by_axis_1e18_per_ohm_m_s": {"best conducting": {"300 K": [0.0088, 0.087, 0.86, 7.3], "600 K": [0.0052, 0.052, 0.52, 4.7], "900 K": [0.0038, 0.038, 0.37, 3.5]}, "second": {"300 K": [0.0048, 0.048, 0.49, 5.3], "600 K": [0.0042, 0.042, 0.42, 4.1], "900 K": [0.0033, 0.033, 0.33, 3.2]}, "third": {"300 K": [0.0031, 0.031, 0.3, 2.3], "600 K": [0.0017, 0.017, 0.17, 1.5], "900 K": [0.0012, 0.012, 0.12, 1.2]}}, "fermi_level_below_the_valence_band_top_eV": {"300 K": [-0.16, -0.1, -0.04, 0.03], "600 K": [-0.39, -0.27, -0.15, -0.03], "900 K": [-0.64, -0.46, -0.28, -0.09]}, "conductivity_mass_in_electron_masses": {"300 K": [5.1, 5.1, 5.1, 5.7], "600 K": [7.6, 7.6, 7.7, 8.2], "900 K": [10, 10, 10, 11]}, "seebeck_mass_in_electron_masses": {"300 K": [7.5, 7.5, 7.5, 7.6], "600 K": [6.4, 6.4, 6.4, 6.2], "900 K": [5.5, 5.5, 5.5, 5.3]}, "highest_power_factor_over_relaxation_time_1e10_W_per_m_K2_s": {"300 K": 15, "600 K": 18, "900 K": 18}, "doping_at_that_power_factor_per_cm3": {"300 K": 1e+21, "600 K": 1e+21, "900 K": 1e+21}, "seebeck_coefficient_at_that_power_factor_microvolt_per_K": {"300 K": 174, "600 K": 229, "900 K": 261}, "gap_of_these_bands_eV": 3.87}, "ground_state": {"method": "r²SCAN+rVV10", "program": "dft", "energy_above_hull_meV_per_atom": 0, "magnetic_order": "none"}, "notes_on_the_results": {"notes": ["The holes are so heavy that they may hop rather than move in bands, which the calculation assumes.", "The bands are r²SCAN's, corrected by a fit to HSE06's own levels at 38 k-points. Near the edges the fit misses a point that is left out of it by about 7 meV, on average.", "The bands have a gap of 3.87 eV, against a gap of 2.87 eV in r²SCAN with spin–orbit coupling.", "Within 0.3 eV of their top, the valence bands have maxima at Γ (one valley), at a point near k = (0.5, 0.28, −0.5) (2 valleys, 0.08 eV lower) and at the zone-boundary point k = (0, 0, 0.5) (one valley, 0.26 eV lower). Here k is in the reciprocal axes of the conventional cell. Valleys with a barrier of under 15 meV between them count as one. Where two bands cross, the interpolation can make the crossing look like a valley.", "The sums count the calculated bands' states within 1.2 eV of the band edges, with BoltzTraP2's limit on the Fermi function's argument (fd._FD_XMAX) set to 60. For the second set, our script finds the mean squared velocity at each energy in bins of 0.005 meV, on up to eight randomly shifted k-meshes.", "BoltzTraP2 interpolated the bands from 557 k-points that symmetry leaves distinct, and misses further points near the edges by about 1 meV. The crystal's lattice planes lie up to 9.2 Å apart, so each k-point near a band edge was put on a line of 12 across the zone, at right angles to those planes. As a check, the sums were repeated with lines of half as many, and with a Fourier series that is smoother from one line to the next, each time with other random shifts. That changes the given tables of Seebeck coefficients and conductivities by 1% or less, with a coefficient's size taken as at least 86 μV/K and at most 500.", "The highest power factor is sought among the dopings of 10¹⁷ to 10²¹ per cm³ that give the coefficient the carriers' own sign, and leave the Fermi level within 0.5 eV of the gap. At 300, 600 and 900 K it is still rising at one of those limits."]}, "run_times": {"this_property": ["r²SCAN single point (20 atoms, 36 k-points): 8 s on 4 vCPUs (AMD EPYC).", "r²SCAN single point (20 atoms, 150 k-points): 10 s on 16 vCPUs (AMD EPYC).", "r²SCAN single point with band energies, 2 runs (20 atoms, 36 k-points): 6 s (bands at 40 k-points) and 8 s (bands at 92 k-points) on 16 vCPUs (AMD EPYC).", "r²SCAN single point with band energies (20 atoms, 36 k-points, bands at 25 k-points): 17 s on 4 vCPUs (AMD EPYC).", "r²SCAN+SOC single point with band energies, 6 runs (20 atoms, 36 k-points): from 13 s (bands at 5 k-points) to 41 s (bands at 73 k-points) on 16 vCPUs (AMD EPYC), summing to 2.4 min.", "Gaussian-process model of a hybrid's correction to the bands, 3 runs: 2 to 4 s each on 4 vCPUs (AMD EPYC), summing to 9 s.", "HSE06+SOC single point with band energies, 3 runs (20 atoms, 18 k-points, light settings): from 2.8 min (bands at 9 k-points) to 2.8 min (bands at 12 k-points) on 16 vCPUs (AMD EPYC), summing to 8.5 min.", "r²SCAN+SOC single point with band energies, 5 runs (20 atoms, 36 k-points, bands at 84 k-points): 39 s to 2.4 min each on 16 vCPUs (Intel Xeon), summing to 6.0 min.", "BoltzTraP2, band interpolation and Boltzmann transport, 3 runs (20 atoms, 23 bands): from 20 s (557 irreducible k-points) to 26 s (308 irreducible k-points) on 4 vCPUs (AMD EPYC), summing to 69 s.", "BoltzTraP2, band interpolation and search for valleys (20 atoms, 23 bands, 143 irreducible k-points): 3 s on 4 vCPUs (AMD EPYC).", "Together these used 4.7 vCPU-hours."]}}